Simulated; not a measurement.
{"formula": "TaV2N", "space_group": "C2/m", "property": "electric field gradients and quadrupole couplings", "method": {"name": "r²SCAN", "program": "dft", "known_error": "In our tests on 74 crystals, 83 quadrupole couplings of various elements lay typically 10% from the measured ones, and within 25% four times in five, though small ones can be far off."}, "notes": ["The gradients are for atoms at rest. Vzz is the tensor's principal value of largest size. A coupling is the size of eQVzz/h, for the isotope's tabulated quadrupole moment Q (Stone, IAEA, INDC(NDS)-0833, 2021).", "Spin–orbit coupling is left out, which can move the gradients at and beside Ta. In our tests it moved some heavy elements' by next to nothing, and Bi's in Bi₂Se₃ by over half."], "caution": "Some of these results are doubtful; see the notes after them.", "structure": {"cell": {"a": 7.96, "b": 4.395, "c": 2.837, "beta": 96.35}, "sites": [["Ta", "2a", 0, 0, 0], ["V", "4i", 0.326, 0, 0.4325], ["N", "2b", 0, 0.5, 0]], "relaxed_in": "r²SCAN", "starting_structure": "a calculated one from the Alexandria database"}, "values": {"sites": {"Ta": {"Vzz_1e21_V_per_m2": -6.29, "asymmetry": 0.75, "isotope": "181Ta", "quadrupole_coupling_size_MHz": 482, "highest_NQR_line_MHz": 97.1}, "V": {"Vzz_1e21_V_per_m2": -2.79, "asymmetry": 0.45, "Vzz_axis": "at 34° to its shortest bond (to N)", "isotope": "51V", "quadrupole_coupling_size_MHz": 3.51, "highest_NQR_line_MHz": 0.737}, "N": {"Vzz_1e21_V_per_m2": -1.13, "asymmetry": 0.21, "isotope": "14N", "quadrupole_coupling_size_MHz": 0.558, "highest_NQR_line_MHz": 0.448}}}, "ground_state": {"method": "r²SCAN", "program": "dft", "energy_above_hull_meV_per_atom": 13, "magnetic_order": "none"}, "notes_on_the_results": {"notes": ["By Löwdin's projections, V's d orbitals hold 3.88 electrons, and dxy + dx²−y² − (dxz + dyz)/2 − dz² is +0.01, with z along the axis of Vzz. These counts move charge from anions to cations, so they compare only between sites with like neighbours, and to about 0.03 electron. A positive imbalance makes Vzz more positive, but uneven p orbitals, which aren't counted, often outweigh it.", "At Ta and N, a coarser mesh of k-points may change the gradient by up to a quarter, or by 0.04 × 10²¹ V/m² where it is small."]}, "run_times": {"this_property": ["r²SCAN single point with electric field gradients, 2 runs (4 atoms): 18 s (8,448 k-points) and 48 s (21,952 k-points) on 16 vCPUs (AMD EPYC).", "r²SCAN single point (4 atoms, 4,320 k-points): 17 s on 16 vCPUs (AMD EPYC).", "Together these used 22 vCPU-minutes."]}}